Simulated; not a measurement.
{"formula": "Mg2C3", "space_group": "C2/m", "property": "self-trapping of a carrier as a small polaron", "of": {"carrier": "electron"}, "method": {"name": "r²SCAN supercell at one k-point, searched from several distortions in PBEsol, with the carrier's self-interaction avoided by taking its energy from an orbital of the distorted, neutral cell and its forces from a run with a twentieth of it, and corrected for the cell's size", "program": "VASP 6.6.1, with our DFT code for the permittivities, and pydefect 0.10.1 for the correction", "known_error": "In 34 cases in oxides and halides, of which only three were free holes, it agreed with measurement on whether a carrier traps itself."}, "notes": ["A starting distortion around a single atom was calculated for Mg, and for no other element.", "The remaining notes are on the crystal's structure and ground state.", "The gap in r²SCAN is typically 20 to 30% too narrow, by our tests."], "caution": "The crystal's structure or ground state is in some doubt; see the notes after the results.", "values": {"trapping_energy_eV": 0.0}, "structure": {"cell": {"a": 4.773, "b": 4.678, "c": 5.012, "beta": 104.31}, "sites": [["Mg", "4i", 0.3083, 0, 0.6984], ["C", "2a", 0, 0, 0], ["C", "4i", 0.1957, 0, 0.2386]], "relaxed_in": "r²SCAN", "starting_structure": "a calculated one from the Materials Cloud three-dimensional crystals database, as copied in the data set Massive Atomic Diversity"}, "ground_state": {"method": "r²SCAN", "program": "our DFT code", "energy_above_hull_meV_per_atom": 112, "magnetic_order": "none"}, "notes_on_the_results": {"notes": ["The supercell has 80 atoms, and its images lie 9.6 Å apart. In that cell, at one mean-value k-point, away from Γ, VASP relaxed two starting distortions with PBEsol, in which none bound the electron, and then the likeliest of them with r²SCAN. In r²SCAN, at that k-point, the undistorted cell's lowest empty orbital is 65% on C and 35% on Mg, counting only what lies within spheres about the atoms, which would miss much of it if it is s-like.", "No self-trapped electron was found. Held on and around one C (one with 2 C neighbours), it costs 0.43 eV more than a free electron at the conduction-band bottom, and is on the verge of spreading out. So the trapping energy is given as 0. A large polaron, wider than the cell, isn't ruled out.", "The remaining notes are on the crystal's structure and ground state.", "Another structure of this formula, one from the Materials Project in space group Pnnm, lies 53 meV per atom below the crystal."]}, "run_times": {"this_property": ["Our DFT code, r²SCAN single point (5 atoms, 192 k-points): 5 s on 4 vCPUs (AMD EPYC).", "Our DFT code, r²SCAN DFPT Γ-point phonons, permittivity and Born charges with their ground state (5 atoms, 288 k-points, further k-points of its own for the field's response): 14 s on 16 vCPUs (AMD EPYC).", "pydefect, finite-size charge corrections: 5 s on 4 vCPUs (AMD EPYC)."]}}